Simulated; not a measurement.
{"formula": "HgCl", "space_group": "I4/mmm", "property": "the optical frequencies, with the atoms that move in each", "method": {"name": "lattice dynamics at Γ, starting from the crystal as relaxed in optB86b-vdW", "program": "VASP 6.6.1", "run_in": "optB86b-vdW", "as_run": ["VASP calculated the vibrations at Γ from displacements in optB86b-vdW, for the relaxed crystal."], "in_general": "The harmonic frequencies at the zone centre of the primitive cell are calculated in the ground state's own method and magnetic order, for a metal or an insulator. They leave out the longitudinal shift, anharmonicity and the rest of the zone, so they can't show that a crystal is stable. Against 15 or more crystals' measurements, r²SCAN's and HSE06's highest frequency was typically 2 or 3% off, more if soft. Our DFT code gives the force constants, or VASP the forces on displaced atoms, from which our own scripts take them. The scripts impose the crystal's symmetry and the acoustic sum rule, and find the modes."}, "notes": ["VASP calculated the vibrations at Γ from displacements in optB86b-vdW, for the relaxed crystal."], "values": {"lowest_optical_vibration_at_Γ_in_cm⁻¹": 40, "highest_vibration_at_Γ_without_the_longitudinal_shift_in_cm⁻¹": 259}, "structure": {"cell": {"a": 4.472, "c": 11.019}, "sites": [["Hg", "4e", 0, 0, 0.117], ["Cl", "4e", 0, 0, 0.3403]], "relaxed_in": "optB86b-vdW", "starting_structure": "a measured one from the Crystallography Open Database"}, "notes_on_the_results": {"notes": ["Optical vibrations at Γ in cm⁻¹, each with the element that has the largest share of its kinetic energy: 40 (×2, 99% Hg), 73 (×2, 85% Cl), 132 (×2, 99% Cl), 153 (70% Hg), 218 (85% Cl), 259 (70% Cl). In a polar crystal these are the transverse frequencies.", "Each element's frequency in cm⁻¹, if one of its atoms moved in every primitive cell, all in step, with the other atoms held, as a root mean square over sites and directions: Hg 90 and Cl 152. The root mean square of all the frequencies at Γ, with the three acoustic ones as zero, is 125 cm⁻¹."]}, "run_times": {"this_calculation": ["VASP, optB86b-vdW forces in one displaced cell for Γ phonons, 8 runs (4 atoms, 147 k-points): 36 s to 1.8 min each on 16 vCPUs, summing to 7.1 min."]}}